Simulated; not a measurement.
{"what": "The passage of one In atom through monolayer 1H-TaS₂ with two S vacancies, one in each face and as close as they can be.", "series": ["Metals through monolayer 1H-TaS₂ with two S vacancies, one in each face and as close as they can be (the metal changes)", "In through openings in monolayer 1H-TaS₂ (the opening changes)", "In through sheets with two chalcogen vacancies, one in each face and as close as they can be (the sheet changes)"], "method": "Plane-wave PAW DFT in our DFT code, with a smooth cutoff about 360 eV, Gaussian smearing of 0.1 eV, a dipole correction and a search for lower electronic states at each minimum and top. Structures, and every value that names no other method, are from rev-vdW-DF2 on a shifted 2×2 k-mesh, at its own lattice constant. The values of r²SCAN+rVV10, RPBE are single points at those structures, and not their own minima or saddles. RPBE has no dispersion. In our tests r²SCAN+rVV10 made cells of this sheet magnetic with no guest, which is probably false and makes that method's values noisy. Each value under energies includes the change that rev-vdW-DF2 gave on a shifted 4×4 k-mesh. The periodic cell is neutral, with one guest, and the sheet free-standing, with no substrate, metal film or field. Energies are static, with no zero-point or thermal terms, and with collinear spin and no spin–orbit coupling.", "search": "The learned potential PET-MAD-S 1.6 proposed the structures: it dropped the atom on up to ten spots of each face (or of one, where they're alike) and put it at 16 random places in the sheet, all within 2.5 Å of the defect's middle, and relaxed 9 ways through, of which 1 had its minima relaxed in DFT. The minima and tops given here were then relaxed in rev-vdW-DF2, with every atom free and the cell fixed, the tops by a climbing elastic band. The atom was also dropped into the widest channel in rev-vdW-DF2 itself. The path is the lowest over all those hops, which may be joined through copies by symmetry. Hops that looked far lower than the highest weren't climbed. No path was tried on which the atom stays behind in place of one of the sheet's, so a lower route may exist. The landings and the path were chosen on the coarser k-mesh. In choosing the deepest minimum, one more within 0.15 eV of the lowest was also compared on the finer one.", "lab_check": "The barriers are unchecked, as we found no measured one for a metal's passage through a known opening. Against related measurements, mostly on supported sheets or bulk crystals, r²SCAN+rVV10 missed two of our marks. Taking a top under the free atom's energy plus 0.3 eV as passable, it gave 4 of 5 reported outcomes (3 of them inferred with DFT's help), but not the only one that was blocked, Au at bilayer silica. For K on graphene it gave a binding 46% (0.46 eV) stronger, and a height just over 7% lower, than those on graphite, against marks of 25% and 7%. It met our marks on 6 bond lengths in graphene's holes (1.2% off on average; 4 are EXAFS fits of N-doped carbon powders) and on adatoms' sites and magnetism (5 of 6 right, but not Co's site).", "known_errors": "The search can miss a lower path or minimum. A second one, with other random starts and twice the effort, moved 5 of 58 random cases' barriers by over 0.1 eV: one down by 0.4 eV (53%), and four up by 8 to 14%. Another learned potential led DFT to a barrier over 0.1 eV lower in 2 of 27 (by 4 to 5%), and to such a deeper minimum in 1 of 28 (by 7% of its binding). Cells about twice as large moved 10 barriers by 0.05 eV on average (1.5% of their mean, but 45% of the smallest), and their binding energies by up to 7%, though the cases that depend most on the k-mesh weren't among them. In 4 cases VASP, on the same structures, differed by up to 0.02 eV in the barrier (at most 8%) and up to 0.13 eV in the binding energy (29% of that one).", "definitions": "A minimum counts if the guest has pulled none of the sheet's atoms from its place and lies within 3.3 Å of the defect's axis, or else only where no other was found. A landing is the lowest such one that an atom dropped from that side relaxed into, which can lie within the sheet, or at which the proposed paths stopped at over 2.1 Å from the middle on that side, if the way from there has the same top. A barrier is the path's top over that landing, so it leaves out the energy to get away again afterwards. The binding energy is the free atom's and the empty sheet's, less that of the deepest minimum that counts, which needn't lie on the path. A height is over the sheet's middle plane, as that lies about the atom. The solid metal is tetragonal In.", "empty_sheet": {"cell": "Ta16S30", "unstrained_lattice_constant_A": 3.325, "faces_are_alike": true, "widest_straight_channel_radius_to_the_nuclei_A": 1.89, "cell_moment_muB": {"rev-vdW-DF2": 0.0, "r²SCAN+rVV10": 0.42, "RPBE": 0.0}, "work_function_of_the_upper_face_eV": 5.96, "about": "This is the lowest form that was found from starts near the plain cut. One whose atoms have hopped to other sites could be lower.", "largest_move_as_the_opening_relaxed_A": 0.08}, "free_atom_moment_muB": {"rev-vdW-DF2": 1.0, "r²SCAN+rVV10": 1.0, "RPBE": 1.0}, "outcome": "In rev-vdW-DF2 the cell's moment is 2 μB at the upper landing and 0 at the top, so the barrier assumes that the spin changes freely on the way.", "energies": {"barrier_from_above_eV": {"rev-vdW-DF2": 2.37, "r²SCAN+rVV10": 2.24, "RPBE": 2.79}, "binding_energy_eV": {"rev-vdW-DF2": 2.92, "r²SCAN+rVV10": 3.02, "RPBE": 2.31}, "top_over_the_free_atom_eV": {"rev-vdW-DF2": -0.55, "r²SCAN+rVV10": -0.79, "RPBE": 0.47}, "deepest_minimum_over_the_solid_metal_eV": {"rev-vdW-DF2": -0.49}, "top_over_the_solid_metal_eV": {"rev-vdW-DF2": 1.87}, "deepest_minimum_over_an_adatom_on_the_perfect_sheet_eV": {"rev-vdW-DF2": 0.27, "r²SCAN+rVV10": 0.01, "RPBE": 0.27}, "top_over_an_adatom_on_the_perfect_sheet_eV": {"rev-vdW-DF2": 2.63, "r²SCAN+rVV10": 2.25, "RPBE": 3.05}}, "agreement": {"barrier_from_above": "The 3 functionals span 0.55 eV (23% of rev-vdW-DF2's value), and agree on the sign.", "binding_energy": "The 3 functionals span 0.71 eV (24% of rev-vdW-DF2's value), and agree on the sign.", "top_over_the_free_atom": "The 3 functionals span 1.26 eV (229% of rev-vdW-DF2's value), and differ in sign."}, "rates": {"about": "log₁₀ of the passages a second of an atom at the upper landing, by Arrhenius's law with an assumed, and not calculated, attempt frequency of 10¹³ per second. It leaves out getting away on the far side, and the atom's leaving by easier ways.", "at_100_C": {"rev-vdW-DF2": -19.0, "r²SCAN+rVV10": -17.3, "RPBE": -24.7, "spread_in_decades": 7.4}, "at_400_C": {"rev-vdW-DF2": -4.7, "r²SCAN+rVV10": -3.8, "RPBE": -7.9, "spread_in_decades": 4.1}}, "landing_from_above": {"height_A": 2.99, "nearest_neighbours_A": {"S": [3.21, 3.3], "Ta": [3.42, 3.48]}, "guest_hirshfeld_moment_muB": 0.17, "guest_bader_charge_e": 0.53, "largest_move_of_a_sheet_atom_A": 0.16, "cell_moment_muB": {"rev-vdW-DF2": 1.68, "r²SCAN+rVV10": 3.59, "RPBE": 1.96}, "work_function_of_the_upper_face_eV": 5.59}, "top_of_the_path": {"height_A": -0.02, "nearest_neighbours_A": {"Ta": [2.66, 2.66, 2.8]}, "guest_hirshfeld_moment_muB": 0.0, "guest_bader_charge_e": 0.01, "largest_move_of_a_sheet_atom_A": 1.19, "cell_moment_muB": {"rev-vdW-DF2": 0.0, "r²SCAN+rVV10": 0.16, "RPBE": 0.0}, "work_function_of_the_upper_face_eV": 5.76, "energy_of_bending_the_sheet_alone_eV": 2.57}, "path": {"about": "From above to below, in rev-vdW-DF2, without the finer mesh. Energies count from the landing from above, and the images' include the smearing's entropy.", "steps": [{"minimum_eV": 0.0, "height_A": 2.99, "nearest_neighbours_A": {"S": [3.21, 3.3], "Ta": [3.42, 3.48]}}, {"hop": "climbed", "top_eV": 2.38, "images_height_A": [2.99, 2.53, 1.91, 0.96, -0.02, -0.89, -1.78, -2.48, -2.99], "images_eV": [0.0, 0.23, 0.83, 2.05, 2.4, 2.09, 0.96, 0.23, 0.0], "images_cell_moment_muB": [1.7, 0.0, 0.0, 0.0, 0.0, 0.0, 0.0, 0.0, 1.7]}, {"minimum_eV": 0.0, "height_A": -2.99, "nearest_neighbours_A": {"S": [3.21, 3.3], "Ta": [3.42, 3.48]}}], "crosses_this_far_from_the_axis_A": 0.4}, "structures": {"about": "Cartesian positions in Å, from rev-vdW-DF2, of the guest and of 24 of the sheet's atoms about its way.", "cell": [[13.302, 0.0, 0.0], [-6.651, 11.52, 0.0], [0.0, 0.0, 17.0]], "empty": ["Ta -1.70 0.98 0.00", "Ta -3.27 3.82 0.00", "S -1.63 2.81 1.59", "S -1.63 2.81 -1.59", "Ta 1.66 -4.81 0.00", "Ta 0.00 -1.87 0.00", "S 1.60 -2.83 1.56", "S 1.60 -2.83 -1.56", "Ta 1.62 0.94 0.00", "S 3.25 0.03 1.56", "S 3.25 0.03 -1.56", "Ta -0.02 3.83 0.00", "S 1.65 2.81 1.55", "S 1.65 2.81 -1.55", "Ta 3.28 -1.90 0.00", "Ta 4.99 0.97 0.00", "Ta 3.32 3.88 0.00", "Ta -4.94 0.92 0.00", "S -3.25 0.01 1.59", "S -3.25 0.01 -1.59", "Ta -1.70 -4.82 0.00", "Ta -3.33 -1.90 0.00", "S -1.61 -2.83 1.55", "S -1.61 -2.83 -1.55"], "landing_from_above": ["In -0.35 -0.09 2.96", "Ta -1.57 0.91 -0.06", "Ta -3.33 3.88 0.01", "S -1.63 2.78 1.54", "S -1.65 2.82 -1.57", "Ta 1.70 -4.82 0.01", "Ta 0.00 -1.81 -0.04", "S 1.59 -2.80 1.54", "S 1.61 -2.83 -1.55", "Ta 1.57 0.90 -0.02", "S 3.23 0.02 1.55", "S 3.25 0.02 -1.55", "Ta 0.00 3.82 -0.01", "S 1.62 2.79 1.55", "S 1.65 2.80 -1.55", "Ta 3.32 -1.92 0.00", "Ta 5.03 0.93 0.01", "Ta 3.31 3.87 0.01", "Ta -5.02 0.95 0.00", "S -3.22 0.01 1.54", "S -3.27 0.02 -1.57", "Ta -1.69 -4.81 0.01", "Ta -3.31 -1.91 -0.02", "S -1.60 -2.79 1.55", "S -1.61 -2.83 -1.56"], "top_of_the_path": ["In -0.36 -0.20 -0.02", "Ta -2.26 1.42 0.88", "Ta -3.42 3.90 0.13", "S -1.63 3.31 2.05", "S -1.66 2.77 -1.16", "Ta 1.66 -4.91 -0.14", "Ta 0.10 -2.67 -0.88", "S 1.57 -2.82 1.16", "S 2.05 -3.06 -2.05", "Ta 2.06 1.19 0.00", "S 3.28 -0.12 1.57", "S 3.37 0.04 -1.68", "Ta 0.02 3.91 0.19", "S 1.72 2.90 1.69", "S 1.53 2.90 -1.56", "Ta 3.40 -1.94 -0.19", "Ta 4.98 1.00 0.01", "Ta 3.36 3.81 -0.01", "Ta -5.02 1.02 0.13", "S -3.54 -0.23 1.90", "S -3.16 0.12 -1.25", "Ta -1.63 -4.86 -0.14", "Ta -3.40 -1.95 0.00", "S -1.48 -2.80 1.24", "S -1.97 -2.95 -1.90"]}, "run_times": ["relaxation with rev-vdW-DF2 in our DFT code (3 atoms): 9 s on 8 vCPUs (AMD EPYC).", "starting structures, relaxed by the learned potential PET-MAD-S 1.6 (46 atoms): 27 s on 4 vCPUs (AMD EPYC).", "rev-vdW-DF2 relaxations in our DFT code, with searches for lower electronic states, 17 runs (46 to 47 atoms): 79 to 462 s each on 16 vCPUs (AMD EPYC, Intel Xeon).", "a search for resting places and paths, by the learned potential PET-MAD-S 1.6 (47 atoms): 591 s on 8 vCPUs (AMD EPYC).", "rev-vdW-DF2 climbing elastic band in our DFT code, with a search for lower electronic states at its top (47 atoms): 1,100 s on 16 vCPUs (AMD EPYC).", "single points in our DFT code, with searches for lower electronic states, by rev-vdW-DF2, r²SCAN+rVV10, RPBE, 5 runs (1 to 47 atoms): 198 to 2,076 s each on 16 vCPUs (AMD EPYC, AMD EPYC 9755).", "single points in our DFT code, with searches for lower electronic states, by rev-vdW-DF2 (46 atoms): 198 s on 16 vCPUs (Intel Xeon).", "rev-vdW-DF2 relaxation of the solid metal in our DFT code (1 atoms): 24 s on 8 vCPUs (AMD EPYC)."]}